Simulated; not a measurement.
{"formula": "Y6ZnSi2S14", "space_group": "P3", "property": "piezoelectric response", "method": {"name": "r²SCAN, from the Berry phases and stresses of strained cells, the Born charges and the vibrations at Γ, at 0 K", "program": "dft", "known_error": "In our tests of r²SCAN on three crystals like wurtzite, d₃₃ was 2 to 20% from the measured one, and a soft crystal's coefficients, or those whose electrons' and atoms' parts largely cancel, can be much further off."}, "notes": ["The coefficients are the independent ones of one domain, in Voigt's notation, with x along a and y in the plane of a and b. e is for a held strain, and d for a free crystal. Both change sign in the inverted crystal.", "The remaining notes are on the crystal's structure and ground state.", "The gap in r²SCAN is typically 20 to 30% too narrow, by our tests."], "values": {"largest_longitudinal_e_C_per_m2": 2.15, "largest_longitudinal_d_pC_per_N": 65.1, "largest_shear_d_pC_per_N": 70.8, "size_of_hydrostatic_d_pC_per_N": 14.3, "largest_longitudinal_g_mV_m_per_N": 179, "largest_thickness_coupling_k2_percent": 22.7, "largest_shear_thickness_coupling_k2_percent": 27.3, "largest_clamped_film_e31f_C_per_m2": 2.11, "largest_harvesting_figure_GPa": 16.8, "e_C_per_m2": {"e11": -0.04, "e14": 0.05, "e15": 0.22, "e22": -0.02, "e31": 0.47, "e33": -2.15}, "d_pC_per_N": {"d11": -0.4, "d14": 1.1, "d15": 4.9, "d22": 0.0, "d31": 25.4, "d33": -65.1}, "elastic_constants_GPa": {"C11": 123, "C12": 45.3, "C13": 58.5, "C33": 78.6, "C44": 44.1, "C14": 2.9, "C15": -1.6}}, "structure": {"cell": {"a": 9.836, "c": 5.692}, "sites": [["Y", "3d", 0.1312, 0.3576, 0], ["Y", "3d", 0.3572, 0.2266, 0.5037], ["Zn", "1a", 0, 0, 0.2734], ["Si", "1b", "1/3", "2/3", 0.4114], ["Si", "1c", "2/3", "1/3", 0.9192], ["S", "1b", "1/3", "2/3", 0.7804], ["S", "1c", "2/3", "1/3", 0.2875], ["S", "3d", 0.092, 0.2501, 0.5287], ["S", "3d", 0.1059, 0.5828, 0.2637], ["S", "3d", 0.2481, 0.1545, 0.0473], ["S", "3d", 0.5231, 0.1061, 0.7703]], "relaxed_in": "r²SCAN", "starting_structure": "a calculated one from the Materials Project"}, "ground_state": {"method": "r²SCAN", "program": "dft", "energy_above_hull_meV_per_atom": 8, "magnetic_order": "none"}, "notes_on_the_results": {"notes": ["The longitudinal e is largest in size along c, at −2.15 C/m². Of that, −0.16 comes from the electrons with the atoms held, and −1.99 from the atoms' shifts, to which the vibration at 140 cm⁻¹ (79% S and 16% Y, by kinetic energy) gives −1.15.", "A plate's most nearly longitudinal thickness vibration has a coupling k² of up to 22.7%, with the plate's normal along c. Along it, the static permittivity with the cell held is 22.6, and the stiffness against stretching is 79 GPa. A shear thickness vibration's k² is up to 27.3%, with the normal along (x, y, z) = (0.41, 0.41, 0.82). Its motion is along (x, y, z) = (−0.49, −0.53, 0.69), with an e of 1.19 C/m² in size and a stiffness at zero field of 21.0 GPa. The static permittivity along that normal is 20.1.", "In a film that its substrate holds in the plane, the transverse coefficient e₃₁,f, which is the charge on its faces for a stretch in the plane, is up to 2.11 C/m² in size, with the film's normal along (x, y, z) = (0.00, −0.25, 0.97). With that normal, e₃₁,f is +2.11 C/m² for a stretch along (x, y, z) = (1.00, 0.03, 0.01), against +1.78 for one across that. Of the +2.11, +0.17 comes from the electrons with the atoms held, and +1.94 from the atoms' shifts. The harvesting figure e₃₁,f²/ε is up to 16.8 GPa, with the normal along (x, y, z) = (0.00, −0.19, 0.98), where e₃₁,f is 2.10 C/m² in size and the film's relative permittivity is 29.6.", "In size, the largest longitudinal d is 65.1 pC/N, along c. The largest voltage coefficient g of a plate with electrodes on its faces, which is d over the free crystal's permittivity, both along its normal, is 179 mV m/N, along c. The largest shear coefficient of any cut is 70.8 pC/N in size, with the field along (x, y, z) = (−0.57, 0.00, 0.82), and the shear in a plane that contains the field. The hydrostatic coefficient, which is the polarisation that an equal pressure on all sides gives, is 14.3 pC/N in size. For a field along the polar axis, in whichever sense gives the larger result, the least of the three principal strain coefficients is −25.4 pC/N."]}, "run_times": {"this_property": ["r²SCAN DFPT Γ-point phonons, permittivity and Born charges with their ground state (23 atoms, 36 k-points, further k-points of its own for the field's response): 2.5 min on 16 vCPUs (Intel Xeon).", "r²SCAN single point with Berry-phase polarisation (23 atoms, 45 k-points): 46 s on 4 vCPUs (Intel Xeon).", "r²SCAN single point with Berry-phase polarisation, 4 runs (23 atoms, 45 k-points): 22 to 27 s each on 16 vCPUs (Intel Xeon), summing to 94 s.", "Together these used 68 vCPU-minutes."]}}